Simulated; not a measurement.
{"formula": "CuC3NH4I", "space_group": "P-1", "property": "orbital make-up of the electronic states", "method": {"name": "r²SCAN+rVV10, with Löwdin's projections of the states", "program": "our DFT code", "known_error": "In our tests on 61 crystals, our DFT code and VASP agreed within 0.05 eV on a centre and 1 point on a share nine times in ten, but another choice of orbitals often changes a share by 10 to 60% of itself, and typically moves a centre by 0.1 eV, or by 0.3 for an early metal's d and 0.7 for a metal's p."}, "notes": ["Our DFT code projects the states on free atoms' orbitals, made orthogonal by Löwdin's method, and our own script averages over energy, so counts and shares are approximate.", "A shell's centre is the mean energy of the middle 80% of its filled states, over all its element's atoms, and its marks are the means around their 10% and 90% points. Its count includes its share of the bonds, so a formally empty shell has one too.", "What a shell has below the lowest energy that is counted, as in the 2s bands of N, O and F, is left out, so its count can be short.", "Energies are from the valence-band top, and states are counted down to −12 eV. A shell may have gaps between its marks, so its centre is a mean and needn't be a level. Weight in a distant band can pull a mark far out, and the centre too.", "The shares of the highest filled and the lowest empty state are means over any states that are degenerate with them. Those within 0.3 eV can differ, since a flatter band nearby can outweigh that state.", "The rest of the states lies in shells that aren't named, such as most elements' outer s, or in no orbital, as between the atoms. Most metals' empty p shells aren't projected on, so their neighbours' counts and shares take in part of that weight.", "These states are calculated without spin–orbit coupling, which would split I 5p.", "The remaining notes are on the crystal's structure and ground state.", "Another structure of this formula may hold other molecules, as an isomer does, and then isn't a form of the same compound.", "r²SCAN binds monovalent Cu in halides too weakly against divalent Cu and the metal, by 0.3 to 0.5 eV for each Cu atom in our tests against measurement. So it makes the real CuCl, CuBr and CuI unstable, and halides with less Cu too stable.", "r²SCAN+rVV10 puts Cu's and Ag's filled d levels too high, so such a compound's gap is typically 0.6 to 1.1 eV too narrow, and can close."], "caution": "The crystal's structure or ground state is in some doubt; see the notes after the results.", "structure": {"cell": {"a": 4.204, "b": 7.983, "c": 8.173, "alpha": 111.43, "beta": 102.87, "gamma": 93.07}, "sites": [["N", "2i", 0.1155, 0.1502, 0.1651], ["H", "2i", 0.1502, -0.0078, 0.7299], ["H", "2i", 0.2705, 0.4176, 0.032], ["H", "2i", 0.3819, 0.6455, 0.8532], ["H", "2i", 0.5077, 0.2731, 0.9037], ["Cu", "2i", 0.2769, 0.3587, 0.404], ["C", "2i", 0.0817, 0.9958, 0.8513], ["C", "2i", 0.1998, 0.1461, 0.0137], ["C", "2i", 0.4131, 0.3055, 0.0239], ["I", "2i", 0.1716, 0.6832, 0.407]], "relaxed_in": "r²SCAN+rVV10", "starting_structure": "a measured one from the Crystallography Open Database"}, "values": {"filled_shells": {"N 2p": {"electrons_per_atom": 3.2, "centre_eV": -5.97, "lower_mark_eV": -9.5, "upper_mark_eV": -3.0}, "H 1s": {"electrons_per_atom": 0.6, "centre_eV": -6.34, "lower_mark_eV": -8.5, "upper_mark_eV": -4.5}, "Cu 3d": {"electrons_per_atom": 9.8, "centre_eV": -1.3, "lower_mark_eV": -3.1, "upper_mark_eV": -0.3}, "C 2p": {"electrons_per_atom": 2.6, "centre_eV": -6.27, "lower_mark_eV": -9.3, "upper_mark_eV": -3.0}, "I 5p": {"electrons_per_atom": 5.5, "centre_eV": -2.78, "lower_mark_eV": -4.3, "upper_mark_eV": -0.4}}, "shares_within_0.3_eV_of_the_valence_band_top_percent": {"Cu 3d": 61, "I 5p": 31, "N 2p": 4, "C 2p": 1, "the rest": 3}, "shares_within_0.3_eV_of_the_conduction_band_bottom_percent": {"N 2p": 49, "C 2p": 36, "Cu 3d": 7, "H 1s": 3, "I 5p": 2, "the rest": 4}, "shares_of_the_highest_filled_state_percent": {"Cu 3d": 51, "I 5p": 44, "N 2p": 2, "C 2p": 1, "the rest": 2}, "shares_of_the_lowest_empty_state_percent": {"N 2p": 50, "C 2p": 33, "Cu 3d": 9, "H 1s": 3, "I 5p": 2, "the rest": 4}}, "ground_state": {"method": "r²SCAN+rVV10", "program": "our DFT code", "energy_above_hull_meV_per_atom": 189, "magnetic_order": "none"}, "notes_on_the_results": {"notes": ["The remaining notes are on the crystal's structure and ground state.", "Its volume ends 6% smaller than in the measured structure from which it began. The calculation leaves out thermal and zero-point expansion.", "Another structure of this formula, a measured one (COD 7217320) in space group Pcca, lies 5 meV per atom below the crystal."]}, "run_times": {"this_property": ["Our DFT code, r²SCAN+rVV10 single point with density of states (20 atoms, 96 k-points, 896-point k-mesh for the density of states): 59 s on 16 vCPUs (AMD EPYC)."]}}